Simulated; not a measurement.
{"formula": "Cu2NiSn", "space_group": "Fm-3m", "property": "relaxed structure and ground state", "method": {"name": "LAK", "program": "VASP 6.6.1", "in_general": "The crystal is relaxed with density functional theory in VASP, a plane-wave PAW code, using LAK, a meta-GGA functional, with spin. DFT starts from a learned potential's guess (PET-MAD or PET-OMat) where that lies near the starting structure, and from the starting structure too where the guess goes far. A few collinear magnetic orders are tried wherever a moment survives, and the relaxation keeps the starting symmetry unless such an order lowers it. All this is at 0 K, for perfectly ordered crystals, without zero-point energy, spin–orbit coupling, a Hubbard U or long-range dispersion forces. VASP gives the energies, forces and stresses, and our own optimiser moves the atoms and the cell, with the stress corrected for the finite cutoff."}, "structure": {"cell": {"a": 6.12}, "sites": [["Cu", "8c", 0.25, 0.25, 0.25], ["Ni", "4a", 0, 0, 0], ["Sn", "4b", 0.5, 0.5, 0.5]], "relaxed_in": "LAK", "starting_structure": "a calculated one from the Materials Project", "before_relaxation": {"space_group": "Fm-3m", "cell": {"a": 6.051}, "sites": [["Cu", "8c", 0.25, 0.25, 0.25], ["Ni", "4a", 0, 0, 0], ["Sn", "4b", 0.5, 0.5, 0.5]]}}, "values": {"volume_Å3_per_atom": 14.33, "density_g_per_cm3": 8.82, "formation_energy_eV_per_atom": 0.144, "band_gap_eV": 0.0, "magnetic_order": "none"}, "notes_on_the_results": {"notes": ["Relaxed Cu₂NiSn: space group Fm-3m, 4 atoms in the primitive cell, 14.33 Å³ per atom, 8.82 g/cm³", "Neighbours: Cu has 4 Ni at 2.65 Å, 4 Sn at 2.65 Å and 6 Cu at 3.06 Å. Ni has 8 Cu at 2.65 Å and 6 Sn at 3.06 Å. Sn has 8 Cu at 2.65 Å and 6 Ni at 3.06 Å.", "Formation energy: 0.144 eV per atom, from fcc Cu (space group Fm-3m), ferromagnetic fcc Ni (space group Fm-3m) and grey Sn (space group Fd-3m).", "Magnetism: no moments.", "This is the lowest state found from two collinear starts. On the structure relaxed from parallel spins, rougher runs with fewer k-points give the states these energies in meV per Ni: parallel, −1.9; no moments, 0. With each relaxed and with the full k-points, none of them keeps its moments.", "Band gap (LAK): none, so it is a metal. The density of states at the Fermi level, averaged over about 0.1 eV, is 0.43 per eV per atom."]}, "run_times": {"this_calculation": ["The learned potential PET-OMat, first guess at the structure, which DFT may not use (4 atoms): 7 s on 4 vCPUs (Intel Xeon).", "VASP, LAK single point, 3 runs (4 atoms, light settings): from 48 s (432 k-points) to 5.0 min (432 k-points, spin-polarised) on 4 vCPUs (AMD EPYC), summing to 7.1 min.", "The learned potential PET-OMat, finite-difference Hessian to precondition DFT's relaxation, 5 runs (4 atoms): 7 to 16 s each on 4 vCPUs, summing to 49 s.", "VASP, LAK relaxation, 2 runs (4 atoms, 7×7×7 k-mesh, spin-polarised, 3 steps): 5.9 to 14 min each on 4 vCPUs (AMD EPYC).", "VASP, LAK relaxation, 3 runs (4 atoms, 12×12×12 k-mesh, 3 steps): from 3.3 min to 38 min (spin-polarised) on 16 vCPUs, summing to 49 min.", "VASP, LAK single point with band energies (4 atoms, 9×9×9 k-mesh, bands at 72 k-points): 3.0 min on 4 vCPUs (AMD EPYC).", "Together these used 15 vCPU-hours."]}}